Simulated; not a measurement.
{"formula": "SnSiSe4", "space_group": "P-42c", "property": "large polarons", "method": {"name": "r²SCAN+rVV10, by Fröhlich's model and Feynman's solution of it, from the band masses, the Born charges and the vibrations at Γ, with the response to a field in r²SCAN", "program": "dft", "known_error": "In our tests on six simple semiconductors and halides, the electrons' coupling lay within 20% of the value that follows from measurements in five (listed by Devreese, arXiv:cond-mat/0004497) and was half of it in CuCl (whose measured phonon we took from memory), and holes, edges of d or f bands and compounds of Pb, Bi or Po weren't tested."}, "notes": ["Spin–orbit coupling is left out. Where an edge is made of the levels of Sn or Se, other than s levels, it can change that carrier's mass severalfold, and the other values change with the mass.", "Masses are in electron masses, at the polar phonons' energy from each band edge, and α is the Fröhlich coupling. The model leaves out short-range forces, which can trap a carrier whatever its α.", "Here k is in the reciprocal vectors of the cell that is given."], "caution": "Some of these results are doubtful; see the notes after them.", "structure": {"cell": {"a": 5.861, "c": 9.689}, "sites": [["Sn", "2e", 0, 0, 0], ["Si", "2b", 0.5, 0, 0.25], ["Se", "8n", 0.2544, 0.2829, 0.6296]], "relaxed_in": "r²SCAN+rVV10", "starting_structure": "a calculated one from the Alexandria database"}, "values": {"electron_frohlich_coupling": 0.48, "electron_polaron_binding_meV": 11, "electron_polaron_mass_m_e": 0.19, "hole_frohlich_coupling": null, "hole_polaron_binding_meV": null, "hole_polaron_mass_m_e": null, "mean_longitudinal_polar_phonon_meV": 23}, "ground_state": {"method": "r²SCAN+rVV10", "program": "dft", "energy_above_hull_meV_per_atom": 33, "magnetic_order": "none"}, "notes_on_the_results": {"notes": ["ε∞ is 6.91 and ε₀ is 9.94, and 1/ε∞ − 1/ε₀, as a mean over directions, is 0.0438. The longitudinal polar modes that screen most lie between 9 and 51 meV. One mean stands for them only roughly.", "Electrons, at Γ: the conductivity mass is 0.18, and α uses ⟨√m⟩² = 0.18. Summed over the polar modes, α is 0.48, and with a mean phonon of 23 meV the length √(ħ/2mω) is 30.3 Å. The polaron is bound by 11.2 meV, and its mass is 0.19.", "Holes, at a point near k = (0.5, 0.38, 0): the conductivity mass is 2.6, and α uses ⟨√m⟩² = 3.2. Summed over the polar modes, α is 2.04, and with a mean phonon of 23 meV the length √(ħ/2mω) is 7.2 Å. The polaron is bound by 48.3 meV, and its mass is 3.9. By direction and band, the masses run from about 1.5 to 5.0 or more, so one mass stands for them only roughly. None of these numbers for the holes counts as a value, since in r²SCAN+rVV10 another valley at X, or a flat stretch of the band, lies within 0.05 eV of their edge, and the model leaves that out.", "With so narrow a calculated gap, ε∞ and a light band's mass can be far off, and the polarons' values with them.", "The remaining notes are on the crystal's structure and ground state.", "At its size, the gap in r²SCAN+rVV10 is typically 20 to 40% too narrow, by our tests, and can be under half the real one."]}, "run_times": {"this_property": ["r²SCAN+rVV10 finite-difference Γ-point phonons with their ground state (12 atoms, 128 k-points): 4.3 min on 16 vCPUs (Intel Xeon).", "r²SCAN DFPT permittivity and Born charges with their ground state (12 atoms, 128 k-points, 432-point k-mesh for the density and further k-points of its own for the field's response): 2.1 min on 16 vCPUs (Intel Xeon).", "r²SCAN+rVV10 single point with band energies, 2 runs (12 atoms, 64 k-points): 19 s (bands at 49 k-points) and 45 s (bands at 98 k-points) on 16 vCPUs (Intel Xeon).", "r²SCAN+rVV10 single point with band energies, 3 runs (12 atoms, 64 k-points): from 15 s (bands at 4 k-points) to 19 s (bands at 7 k-points) on 4 vCPUs (Intel Xeon), summing to 53 s.", "Together these used 2.1 vCPU-hours."]}}